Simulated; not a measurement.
{"formula": "NaLaCoWO6", "space_group": "P2_1", "property": "effective masses", "method": {"name": "r²SCAN+U without spin–orbit coupling or phonons, as the bare bands' conductivity masses, averaged over each edge's carriers at 300 K", "program": "The DFT code and BoltzTraP2 26.3.1"}, "notes": ["A carrier's mass is the harmonic mean over directions.", "The distance to the next band is the least at one k-point, among the states within 0.1 eV of the edge.", "Spin–orbit coupling on its heavy atoms can change the masses markedly.", "The moments are held in their order, which a real crystal may have lost at 300 K. Another order, even of nearly the same energy, can halve or double a heavy mass.", "Values are capped at 50 mₑ. A heavier mass is only rough, and the interpolation's noise can make it far too light.", "These masses can depend strongly on the U, and with the same U two codes differed by a quarter in one of our tests. Real carriers in such a crystal may hop as small polarons, which are left out.", "The remaining notes are on the crystal's structure and ground state.", "In our tests on oxides, the gap in r²SCAN with a U missed measured ones by 0.5 eV on average, and was about as often too wide as too narrow.", "r²SCAN+U can choose the wrong magnetic order, or give one to a crystal that really has none.", "With a U, an order of the d orbitals can distort a crystal far more than it really does."], "caution": "Some of these results are doubtful; see the notes after them.", "structure": {"cell": {"a": 5.524, "b": 5.552, "c": 7.9, "beta": 90.35}, "sites": [["Na", "2a", 0.2409, 0, 0.4995], ["La", "2a", 0.2542, 0.9418, 0.9987], ["Co", "2a", 0.2514, 0.4725, 0.2544], ["W", "2a", 0.248, 0.4732, 0.7297], ["O", "2a", 0.0215, 0.7696, 0.2785], ["O", "2a", 0.0544, 0.751, 0.7161], ["O", "2a", 0.1752, 0.4874, 0.992], ["O", "2a", 0.3303, 0.4512, 0.5088], ["O", "2a", 0.4612, 0.2099, 0.7995], ["O", "2a", 0.4833, 0.1851, 0.202]], "relaxed_in": "r²SCAN+U (U = 2.3 eV on Co and 3 eV on W)", "starting_structure": "a calculated one from the Open Quantum Materials Database"}, "values": {"electron_mass_mₑ": 6.5, "electron_masses_by_direction_mₑ": {"along b": 3.2, "along [10−1]": 6.7, "at 19° from [101]": "over 50"}, "electron_density_of_states_mass_mₑ": 6.6, "effective_density_of_conduction_states_at_300_K_per_cm3": 4.3e+20, "distance_to_the_next_conduction_band_of_its_spin_eV": 0.04, "hole_mass_mₑ": 6.7, "hole_masses_by_direction_mₑ": {"at 7° from [10−1]": 3.6, "along b": 7.7, "at 27° from [101]": 23}, "hole_density_of_states_mass_mₑ": 5.8, "effective_density_of_valence_states_at_300_K_per_cm3": 3.5e+20, "distance_to_the_next_valence_band_of_its_spin_eV": 0.0}, "ground_state": {"method": "r²SCAN+U", "program": "dft", "energy_above_hull_meV_per_atom": 0, "magnetic_order": "antiferromagnetic"}, "notes_on_the_results": {"notes": ["Electrons: 3.22 mₑ along b, 6.70 along [10−1] and 200 at 19° from [101], with a harmonic mean of 6.46. Their density-of-states mass, with all bands and valleys, is 6.62 mₑ. At the edge's own wavevector, the next band of its spin lies 0.18 eV higher. Among the states within 0.1 eV of the edge, that vertical distance falls to about 0.04 eV.", "The magnetic cell is twice as large as the crystal's primitive cell. That folds the bands, so the next band can be the same one, brought from another wavevector.", "The remaining notes are on the crystal's structure and ground state.", "The crystal's relaxation began in space group P2_1/m with 20 atoms in the primitive cell, and didn't keep that symmetry."], "on_the_method": {"known_error": "We have no test on magnets or on bands as narrow as its electrons' and holes', whose masses depend strongly on the functional and the U, and whose real carriers often hop as small polarons."}}, "run_times": {"this_property": ["r²SCAN+U single point with band energies, 8 runs (40 atoms, 80 k-points, spin-polarised): from 82 s (bands at 1 k-point) to 6.2 min (bands at 263 k-points) on 16 vCPUs (AMD EPYC), summing to 33 min.", "BoltzTraP2, band interpolation and Boltzmann transport (40 atoms, 24 bands, 399 irreducible k-points): 7 s on 4 vCPUs (Intel Xeon).", "Together these used 8.7 vCPU-hours."]}}